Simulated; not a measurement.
{"formula": "Sr2NH", "space_group": "R-3m", "property": "effective masses", "method": {"name": "r²SCAN without spin–orbit coupling or phonons, as the bare bands' conductivity masses, averaged over each edge's carriers at 300 K", "program": "The DFT code and BoltzTraP2 26.3.1", "known_error": "We have no test on bands as narrow as its holes', whose masses depend strongly on the functional, and whose real carriers often hop as small polarons, while in our tests the electrons' masses of 12 semiconductors were 8% off HSE06's."}, "notes": ["A carrier's mass is the harmonic mean over directions.", "The distance to the next band is the least at one k-point, among the states within 0.1 eV of the edge.", "Coordinates of k are in the reciprocal axes of the conventional cell.", "The remaining notes are on the crystal's structure and ground state.", "The gap in r²SCAN is typically 20 to 30% too narrow, by our tests."], "values": {"electron_mass_mₑ": 0.72, "electron_masses_by_direction_mₑ": {"in the ab plane": 0.68, "along c": 0.83}, "electron_density_of_states_mass_mₑ": 1.6, "effective_density_of_conduction_states_at_300_K_per_cm3": 4.9e+19, "conduction_bottom_at": "zone-boundary point k = (0.5, 0, 0.5)", "distance_to_the_next_conduction_band_eV": 0.93, "hole_mass_mₑ": 11, "hole_masses_by_direction_mₑ": {"in the ab plane": 8.9, "along c": 19}, "hole_density_of_states_mass_mₑ": 28, "effective_density_of_valence_states_at_300_K_per_cm3": 3.8e+21, "valence_top_at": "near k = (0.22, 0.22, 1.5)", "distance_to_the_next_valence_band_eV": 0.0}, "structure": {"cell": {"a": 3.806, "c": 18.932}, "sites": [["Sr", "6c", 0, 0, 0.2615], ["N", "3a", 0, 0, 0], ["H", "3b", 0, 0, 0.5]], "relaxed_in": "r²SCAN", "starting_structure": "a calculated one from the Materials Project"}, "ground_state": {"method": "r²SCAN", "program": "dft", "energy_above_hull_meV_per_atom": 0, "magnetic_order": "none"}, "notes_on_the_results": {"notes": ["The valence band comes within 0.02 eV of its top at the zone-boundary point k = (0.5, 0, 0.5) too."]}, "run_times": {"this_property": ["r²SCAN single point with band energies, 6 runs (4 atoms, 108 k-points): from 4 s (bands at 1 k-point) to 8 s (bands at 320 k-points) on 4 vCPUs (AMD EPYC), summing to 37 s.", "BoltzTraP2, band interpolation and Boltzmann transport (4 atoms, 4 bands, 604 irreducible k-points): 11 s on 4 vCPUs (Intel Xeon).", "Together these used 3.2 vCPU-minutes."]}}